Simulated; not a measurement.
{"film": "amorphous Ga–Zn oxide (Ga:Zn = 5:1)", "defect": "one added H", "method": "Plane-wave PAW DFT in VASP 6.6.1, with the potentials In_d, Ga_d_GW, Zn, O and H, at 450 eV, in a periodic amorphous cell of about 72 metal atoms, made self-consistent at the one k-point (¼, ¼, ¼). Each run begins with a rough one in PBEsol, which in a charged cell gives a BRMIX warning, as it starts from neutral atoms. Every run is a single point at a structure that r²SCAN relaxed in our DFT code, in a cell that a learned potential had quenched. A defect's structure is a minimum from a search about one site. It needn't be the lowest there, nor its charge the stable one. The cell has one defect for about 100 O, and a uniform background cancels any charge. Its O are matched to the perfect film's by the least movement, which also names any vacant site, and a distance from the defect is from the nearest of that site and its H. r²SCAN and LAK are meta-GGAs, and HSE06 is a screened hybrid. A shift is a core electron's binding energy, as XPS sees it, less its element's mean in the perfect cell. An initial-state shift has no hole, and is that of the depth of r²SCAN's 1s level, for the metals too. A shift with the hole comes from the cost in total energy of taking an electron from one atom's O 1s, In 3d, Ga 2p or Zn 2p shell and out of the cell, while the valence electrons relax, without spin, and the atoms and the other core electrons are held. That cost less the 1s level's depth is set against its mean over eight O, or two atoms of that metal, drawn at random from the perfect cell, and the difference is added to the initial-state shift. A defect's cell is aligned with the perfect one on the levels of the half of the atoms that lie furthest from the defect. The atoms described are any hydroxyl's O, the nearest metal to any H on metal and, where electrons are trapped, the nearby metal or pair of metals whose spheres gain most s electrons in r²SCAN. Beside an H, those must also match the metals that hold the electrons in our DFT code. If that leaves no O or no metal, the most changed one is added, which is that within 4 Å whose 1s level the defect moves most, up or down. In, Ga and Zn count as bonded to O within 2.65, 2.35 and 2.5 Å, and to H within 2.45, 2.2 and 2.25, and H to O within 1.3.", "film's_making": "The film is modelled by 8 cubic, periodic and stoichiometric cells of 174 atoms, with no surface and no hydrogen of their own. A learned potential cooled each from a melt, at 10 K/ps from 1,900 to 700 K, at no pressure. r²SCAN relaxed the cells to zero pressure, though a cube keeps a shear stress of about 1 GPa, and aged them: it put a vacancy (neutral, and +2) or a proton at each O, or a hydride beside each metal atom, relaxed, undid that and relaxed again, and kept any form that was over 0.04 eV lower with no O–O or metal–metal bond. A wider search can still find lower ones. A sputtered or ALD film isn't made so, and its structure may differ.", "known_errors": "An initial-state shift can have the wrong sign beside a defect: in our first 450 or so defects, r²SCAN's hole added 0.4 to 1.0 eV at a hydroxyl, and took 0.3 to 1.0 eV from a metal with trapped electrons, 0.2 ± 0.1 from a hydride's metal and 0.1 ± 0.2 from an O beside a vacancy. Beside a charged defect that was alone, with no free carriers, the shifts would be roughly 0.2 eV higher for each positive charge and lower for each negative one, which can be 100% of them, and that isn't added. The few drawn atoms leave the zero of the shifts with a hole unsure by about 0.04 eV, or 8% of a shift of 0.5 eV. In five defects' cells, a cutoff of 600 eV or four k-points moved r²SCAN's shifts by at most 0.01 eV, or 2% of their mean size. Between gases, such shifts were within about 5% of those of PySCF with all electrons, though each metal had only two or three gases. No larger cell was tried, and no second code has repeated a film.", "lab_check": "Against hydroxyls' measured O 1s shifts in eight crystalline hydroxides and oxyhydroxides, r²SCAN's were 14% (0.16 eV) off on average, mostly too small, which passes our bar of 25%. LAK's and HSE06's were 12% off. In amorphous InGaZnO₄, ZnGa₂O₄ and ZnAl₂O₄, seven separations of O 1s from a metal's line, less the same in that metal's own oxide, were 92% (0.23 eV) off in r²SCAN, which misses that bar, though the sources themselves scatter by 0.1 to 0.3 eV. The shifts of metal–metal bonds in GaSe and InSe had the right sign and were 33% too small, but are too few for a test. No shift at a vacancy or a hydride was checked.", "series": "XPS shifts: added H atoms in amorphous Ga–Zn oxide (Ga:Zn = 5:1)", "cell": {"name": "cell 5, site 85", "atoms_with_no_defect": "Ga60 Zn12 O102", "side_Å": 12.83, "film's_density_g/cm³": 5.2}, "charge": "+1", "hydrogen_is": "a hydroxyl", "atoms_within_4_Å_of_the_defect_or_described_below,_by_their_numbers_in_this_cell,_xyz_in_Å": "H 174: 0.00 0.00 0.00; O 135: -0.47 -0.89 -0.01; O 128: 0.81 1.32 -0.17; Ga 29: -2.13 -0.48 -0.75; Ga 23: 2.08 0.48 -1.26; Zn 60: -0.40 0.60 2.45; Ga 9: 0.78 -2.38 -0.65; O 162: 1.34 -1.10 -1.97; O 85: -2.44 0.68 0.72; O 118: 1.23 -0.32 2.77; Zn 62: 2.54 -0.91 1.46; Ga 5: 0.41 3.04 0.08; O 105: 1.66 -2.58 0.95; O 138: 3.35 0.20 0.06; O 142: -2.79 0.25 -2.24; O 101: -0.75 -3.36 -1.01; O 164: -3.09 -2.01 -0.37; O 89: -1.35 3.42 0.64; Ga 1: -3.02 2.36 0.07; O 165: -0.13 2.44 3.03; O 169: -2.04 -0.06 3.35", "atoms": [{"line": "O 1s of atom 135", "is": "a hydroxyl's O", "neighbours_(and_how_many_O_each_metal_has)": "Ga at 1.86 Å (4 O), Ga at 2.04 Å (5 O); H at 1.007 Å", "from_the_defect_Å": 1.01, "in_the_perfect_film": "Ga at 1.82 Å (4 O), Ga at 1.94 Å (5 O), Zn at 2.26 Å (6 O)", "moved_from_there_Å": 0.55, "initial-state_shift_in_r²SCAN_eV": 0.52, "of_which_the_change_from_the_perfect_film_eV": 0.9, "shift_with_the_hole_eV": {"r²SCAN": 0.91, "LAK": 1.01, "HSE06": 0.93}}, {"line": "Zn 2p of atom 60", "is": "the most changed metal within 4 Å", "neighbours": "O at 1.90, 1.95 and 1.98 Å; nearest metal Ga at 3.02 Å", "from_the_defect_Å": 2.55, "in_the_perfect_film": "O at 1.95, 2.13, 2.26, 2.28, 2.32 and 2.39 Å; nearest metal Ga at 3.11 Å", "moved_from_there_Å": 0.55, "initial-state_shift_in_r²SCAN_eV": 0.69, "of_which_the_change_from_the_perfect_film_eV": 0.7, "shift_with_the_hole_eV": {"r²SCAN": 0.67, "LAK": 0.68, "HSE06": 0.72}}], "other_atoms_within_4_Å": {"columns": "the atom (and its neighbours), its distance from the defect in Å, its initial-state shift in r²SCAN, and the change in that from the perfect film, in eV", "rows": ["O 128 (Ga2, was Ga2Zn) 1.55 0.00 0.10", "Ga 29 (4 O) 2.31 0.18 0.19", "Ga 23 (4 O) 2.48 0.01 0.11", "Ga 9 (5 O) 2.59 -0.16 0.12", "O 162 (Ga3) 2.62 0.45 -0.02", "O 85 (Ga3, was Ga3Zn) 2.64 0.59 0.07", "O 118 (GaZn2) 3.05 -0.25 0.31", "Zn 62 (4 O) 3.07 -0.19 0.15", "Ga 5 (4 O) 3.07 0.26 0.10", "O 105 (GaZn2, was Ga2Zn2) 3.21 -0.31 -0.18", "O 138 (GaZn2) 3.35 -0.08 0.32", "O 142 (Ga3) 3.59 -0.50 -0.25", "O 101 (Ga2Zn) 3.59 -0.09 0.24", "O 164 (Ga3) 3.70 0.43 0.32", "O 89 (Ga3Zn) 3.73 0.15 0.09", "Ga 1 (5 O) 3.83 0.07 -0.01", "O 165 (GaZn2) 3.90 -0.13 0.27", "O 169 (Ga2Zn) 3.92 0.43 0.57"]}, "initial-state_shifts_in_r²SCAN_of_the_cell's_101_O_other_than_a_hydroxyl's": {"mean_change_from_the_perfect_film_of_the_12_within_4_Å_eV": 0.15, "greatest_eV": {"here": 0.75, "at_the_same_sites_in_the_perfect_film": 0.77}, "number_over_+0.8_eV": {"here": 0, "at_the_same_sites_in_the_perfect_film": 0}}, "rough_addition_to_the_shifts_beside_the_defect_if_it_were_alone,_with_no_background_or_free_carriers,_as_a_point_charge_in_the_film's_calculated_static_permittivity_eV": 0.24, "mean_seconds_for_one_hole_on_16_vCPUs,_with_the_last_two_starting_from_r²SCAN's_orbitals": {"the start in PBEsol": 308, "r²SCAN": 372, "LAK": 391, "HSE06": 3332}, "run_times": ["r²SCAN ground state, with core levels and field gradients, in VASP, 2 runs (174 to 175 atoms): 496 to 680 s each on 16 vCPUs (AMD EPYC, Intel Xeon).", "single points with a core hole in r²SCAN, then LAK, then HSE06, in VASP, 2 runs (175 atoms): 3,892 to 4,919 s each on 16 vCPUs (AMD EPYC).", "LAK ground state, with core levels and field gradients, in VASP (175 atoms): 547 s on 16 vCPUs (Intel Xeon).", "HSE06 ground state, with core levels and field gradients, in VASP (175 atoms): 3,073 s on 16 vCPUs (Intel Xeon)."]}